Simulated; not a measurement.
{"formula": "InTaO4", "space_group": "I4_1md", "property": "electronic permittivity and Born charges", "method": {"name": "HSE06 perturbation theory, with the ions held, on the structure from r²SCAN", "program": "dft", "known_error": "In our tests of HSE06 on 19 crystals without moments, the electronic permittivity was typically 2% from the measured one, and at worst 35% too low."}, "notes": ["The indices and the reflectance, at normal incidence, hold well below the gap and above the vibrations, and the polarisability is by Clausius and Mossotti's relation. A single permittivity is a mean over directions, and the single index and the reflectance follow from the mean electronic permittivity. The principal indices are listed lowest first, and the birefringence is their spread.", "Tensors have x along a and y in the plane of a and b, and a Born tensor is that of the atom at its site's listed position, with a row for each direction of the field. An element's sites are numbered in the structure's order.", "The structure's stability wasn't tested in HSE06.", "The values leave out spin–orbit coupling.", "The remaining notes are on the crystal's structure and ground state.", "In a wide-gap oxide of Ti, V, Nb, Ta, Mo or W, the gap in r²SCAN is typically 0 to 15% below the measured edge of absorption, by our tests."], "caution": "The crystal's structure or ground state is in some doubt; see the notes after the results.", "structure": {"cell": {"a": 6.779, "c": 6.429}, "sites": [["In", "4a", 0, 0, 0], ["Ta", "4a", 0, 0, 0.4913], ["O", "8b", 0, 0.1941, 0.2743], ["O", "8b", 0, 0.1989, 0.7317]], "relaxed_in": "r²SCAN", "starting_structure": "a calculated one from the Alexandria database"}, "values": {"electronic_permittivity": 4.34, "refractive_index": 2.08, "principal_refractive_indices": [2.056, 2.056, 2.134], "birefringence": 0.078, "reflectance_below_the_gap": 0.123, "electronic_polarisability_Å3_per_formula_unit": 9.29, "electronic_permittivity_tensor": [[4.23, 0, 0], [0, 4.23, 0], [0, 0, 4.56]], "born_charges_e": [{"site": "In", "mean": 3.71, "tensor": [[4.03, 0, 0], [0, 2.75, 0], [0, 0, 4.33]]}, {"site": "Ta", "mean": 6.86, "tensor": [[7.16, 0, 0], [0, 6.67, 0], [0, 0, 6.74]]}, {"site": "O1", "mean": -2.39, "tensor": [[-1.33, 0, 0], [0, -3.14, 1.02], [0, 0.81, -2.7]]}, {"site": "O2", "mean": -2.89, "tensor": [[-1.33, 0, 0], [0, -4.49, -0.82], [0, -0.66, -2.84]]}]}, "ground_state": {"method": "r²SCAN", "program": "dft", "energy_above_hull_meV_per_atom": 64, "magnetic_order": "none"}, "notes_on_the_results": {"notes": ["The remaining notes are on the crystal's structure and ground state.", "The crystal lies 64 meV per atom above another structure of this formula, a measured one (COD 4329321) in space group P2/c."]}, "run_times": {"this_property": ["HSE06 single point (12 atoms, 3×3×3 k-mesh): 13 s on 16 vCPUs (Intel Xeon).", "HSE06 DFPT permittivity and Born charges with their ground state (12 atoms, 3×3×3 k-mesh, further k-points of its own for the field's response): 51 s on 16 vCPUs (Intel Xeon).", "Together these used 17 vCPU-minutes."]}}